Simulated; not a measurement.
{"formula": "FrNpSe2", "space_group": "P6_3/mmc", "property": "band gap", "method": {"name": "HSE06, without phonons or spin–orbit coupling", "program": "dft", "known_error": "We have no test on such magnets, and in our tests on four magnetic dioxides of actinides HSE06 missed the measured gap by 0.3 eV on average."}, "notes": ["Spin–orbit coupling, which is left out, splits the 5f bands of neptunium, and may change this gap markedly.", "HSE06 with spin–orbit coupling isn't set up here for magnets.", "The remaining notes are on the crystal's structure and ground state.", "Nearly all the compounds of Fr from which the hull is built are copies of like elements' compounds, so a missing competing phase is likelier than usual.", "A partly filled 5f shell has several states in r²SCAN, and a calculation can end in one that is up to 0.1 eV per atom above the lowest, with another gap and another ranking of the magnetic orders.", "The ground state's moments on neptunium are the spins alone, without the orbital moments that spin–orbit coupling brings. The real moments on neptunium, and their order, may be quite different, or they may vanish.", "r²SCAN puts the filled 5f levels of neptunium too high and the empty ones too low, so the real gap may be much wider than r²SCAN's.", "The ground state's two gaps alone don't show whether spin–orbit coupling has inverted the bands.", "r²SCAN+rVV10 can choose the wrong magnetic order, or give one to a crystal that really has none."], "caution": "The crystal's structure or ground state is in some doubt; see the notes after the results.", "values": {"band_gap_eV": 1.53, "gap_type": "indirect", "valence_top_at": "Γ", "conduction_bottom_at": "M", "least_direct_gap_eV": 1.68, "least_direct_gap_at": "M", "band_gap_with_spin_orbit_eV": null}, "structure": {"cell": {"a": 4.349, "c": 16.968}, "sites": [["Fr", "2c", "1/3", "2/3", 0.25], ["Np", "2a", 0, 0, 0], ["Se", "4f", "1/3", "2/3", 0.5933]], "relaxed_in": "r²SCAN+rVV10", "starting_structure": "a guess, made by putting other elements into another crystal's structure, with its cell estimated from like compounds, by learned potentials and a fit to DFT's volumes"}, "ground_state": {"method": "r²SCAN+rVV10", "program": "dft", "energy_above_hull_meV_per_atom": 0, "band_gap_eV": 0.75, "band_gap_with_spin_orbit_eV": 0.44, "magnetic_order": "antiferromagnetic"}, "notes_on_the_results": {"notes": ["The remaining notes are on the crystal's structure and ground state.", "A distortion to a lower symmetry shifts atoms by up to 0.01 Å, which is averaged out in the structure that is given."]}, "run_times": {"this_property": ["HSE06 single point with band energies, with its SCF unconverged, 2 runs (8 atoms, 30 k-points, bands at 4 k-points, spin-polarised): 1.8 to 2.0 min each on 32 vCPUs (Intel Xeon).", "PBEsol+U single point, 3 runs (8 atoms, 12 k-points, spin-polarised): 22 s to 7.7 min each on 4 vCPUs (Intel Xeon), summing to 8.7 min.", "PBEsol+U search for the lowest filling of the orbitals (8 atoms, 12 k-points, spin-polarised, light settings): 5.2 min on 4 vCPUs (Intel Xeon).", "HSE06 single point with band energies (8 atoms, 30 k-points, bands at 4 k-points, spin-polarised): 7.4 min on 32 vCPUs (Intel Xeon).", "Together these used 6.9 vCPU-hours."]}}